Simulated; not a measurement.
{"formula": "Rb4Cd2PbSn", "space_group": "Amm2", "property": "Bader charges", "method": {"name": "r²SCAN, with Bader's analysis of the density", "program": "our DFT code", "known_error": "In our tests on over 100 crystals, our DFT code's and VASP's mean charges of an element differed by 0.01 e in the median, and by about 0.3 e at most, in perchlorates, where our DFT code's match a calculation with all the electrons."}, "notes": ["A Bader charge is not an oxidation state: in a salt it's usually smaller, and in an alloy it also counts how the atoms share the space.", "Our own script averages the atoms' charges, and gives any maximum of the density on a bond between two like atoms of a non-metal or metalloid to those atoms.", "The values leave out spin–orbit coupling.", "The remaining notes are on the crystal's structure and ground state.", "Without spin–orbit coupling, the gap in r²SCAN of a compound of Pb, Bi or Po can be far wider than the real one, as it is in PbTe and Bi₂Te₃."], "structure": {"cell": {"a": 6.759, "b": 11.486, "c": 8.768}, "sites": [["Rb", "4d", 0, 0.1697, 0], ["Rb", "4e", 0.5, 0.1712, 0.2919], ["Cd", "4c", 0.2515, 0, 0.6499], ["Pb", "2a", 0, 0, 0.39], ["Sn", "2b", 0.5, 0, 0.9032]], "relaxed_in": "r²SCAN", "starting_structure": "a calculated one from the Open Quantum Materials Database"}, "values": {"mean_charges_e": {"Rb": 0.7, "Cd": -0.29, "Pb": -1.11, "Sn": -1.11}, "mean_basin_volumes_Å3": {"Rb": 34.8, "Cd": 41.9, "Pb": 59.2, "Sn": 58.1}}, "ground_state": {"method": "r²SCAN", "program": "our DFT code", "energy_above_hull_meV_per_atom": 0, "magnetic_order": "none"}, "run_times": {"this_property": ["Our DFT code, r²SCAN single point with Bader charges (8 atoms, 144 k-points): 44 s on 4 vCPUs (Intel Xeon)."]}}